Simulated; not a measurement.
{"formula": "Ba2InNbO6", "space_group": "P4/mmm", "property": "lattice thermal conductivity", "of": {"temperature_K": 300}, "method": {"name": "harmonic phonons by finite displacements in r²SCAN", "program": "Our DFT code for the forces and phonopy 4.13 for the interpolation, with our own scripts for the force constants and sums", "known_error": "In our tests of r²SCAN, 11 of 136 crystals with a measured structure had an imaginary mode, and in 7 crystals whose lowest mode was at 20i to 73i cm⁻¹, VASP's lay within 9 cm⁻¹ of it."}, "notes": ["The remaining notes are on the crystal's structure and ground state.", "The gap of an oxide of Zn, Cd, In or tetravalent Sn in r²SCAN is often half the real one."], "caution": "Some of these results are doubtful; see the notes after them.", "structure": {"cell": {"a": 4.141, "c": 8.43}, "sites": [["Ba", "2g", 0, 0, 0.2321], ["In", "1c", 0.5, 0.5, 0], ["Nb", "1d", 0.5, 0.5, 0.5], ["O", "2e", 0, 0.5, 0.5], ["O", "2f", 0, 0.5, 0], ["O", "2h", 0.5, 0.5, 0.2712]], "relaxed_in": "r²SCAN", "starting_structure": "a calculated one from the Alexandria database"}, "values": {"conductivity_W_per_m_K": null}, "ground_state": {"method": "r²SCAN", "program": "our DFT code", "energy_above_hull_meV_per_atom": 64, "magnetic_order": "none"}, "notes_on_the_results": {"notes": ["No conductivity was calculated, since the Boltzmann equation needs every phonon to be real.", "There are imaginary modes at 6 of the 7 wavevectors that were calculated. The lowest calculated mode is 233i cm⁻¹ at Γ. It has 56% of its kinetic energy on O and 44% on Nb, and moves the atoms mostly perpendicular to c. O moves furthest. So the crystal would distort at 0 K, unless zero-point motion prevents it. Heat can make such a structure stable, which harmonic phonons can't show.", "The remaining notes are on the crystal's structure and ground state.", "The crystal lies 64 meV per atom above another structure of this formula, one from the Materials Project in space group Fm-3m."]}, "run_times": {"this_property": ["Our DFT code, r²SCAN single point (10 atoms, 512 k-points): 20 s on 4 vCPUs (Intel Xeon).", "Our DFT code, r²SCAN single point, 42 runs: from 19 s (10 atoms, 512 k-points) to 2.6 min (40 atoms, 128 k-points) on 16 vCPUs (Intel Xeon), summing to 41 min.", "Our DFT code, r²SCAN DFPT permittivity and Born charges with their ground state (10 atoms, 100 k-points, further k-points of its own for the field's response): 30 s on 16 vCPUs (Intel Xeon).", "phonopy, phonon spectrum and thermal properties from given force constants (10 atoms): 2 s on 4 vCPUs (Intel Xeon).", "phonopy, phonon density of states from given force constants (10 atoms): 1 s on 4 vCPUs (Intel Xeon).", "Together these used 11 vCPU-hours."]}}